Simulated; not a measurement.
{"formula": "Rb3Ce3HfS8", "space_group": "R-3m", "property": "band gap", "method": {"name": "HSE06, without phonons or spin–orbit coupling", "program": "dft", "known_error": "We have no test on such magnets, and in our tests on 44 magnetic insulators of 3d metals HSE06 missed the measured gap by 0.7 eV on average."}, "notes": ["Spin–orbit coupling, which is left out, splits a partly filled f shell, and may change this gap markedly.", "The remaining notes are on the crystal's structure and ground state.", "r²SCAN leaves the 4f electron of trivalent Ce at the Fermi level, which can make an insulator a metal. A partly filled 4f shell has several states in r²SCAN, and a calculation can end in one that is up to 0.1 eV per atom above the lowest.", "r²SCAN+rVV10 can choose the wrong magnetic order, or give one to a crystal that really has none."], "caution": "The crystal's structure or ground state is in some doubt; see the notes after the results.", "values": {"band_gap_eV": 2.69, "gap_type": "direct", "valence_top_at": "Γ", "conduction_bottom_at": "Γ", "least_direct_gap_eV": 2.69, "band_gap_with_spin_orbit_eV": null}, "structure": {"cell": {"a": 8.218, "c": 23.163}, "sites": [["Rb", "9d", 0.5, 0, 0.5], ["Ce", "9e", 0.5, 0, 0], ["Hf", "3a", 0, 0, 0], ["S", "6c", 0, 0, 0.2667], ["S", "18h", 0.1515, 0.8485, 0.0619]], "relaxed_in": "r²SCAN+rVV10", "starting_structure": "a calculated one from the Alexandria database"}, "ground_state": {"method": "r²SCAN+rVV10", "program": "dft", "energy_above_hull_meV_per_atom": 23, "band_gap_eV": 0.54, "band_gap_with_spin_orbit_eV": 0.5, "magnetic_order": "ferrimagnetic", "kind_of_order_is_decided_in_this_method": false}, "notes_on_the_results": {"notes": ["Both edges belong to the majority spin.", "HSE06 was started in more than one way, since it can stay in whichever state of an open shell it begins with.", "The run that is given began from a filling of the orbitals that a search in PBEsol+U had found, with a U on the d or f orbitals in its semilocal first stage alone.", "It ends 2.6 meV per atom below the state that HSE06 reaches from r²SCAN+rVV10's moments alone, on the same structure.", "HSE06 with spin–orbit coupling isn't set up here for magnets. The change that the coupling makes in r²SCAN+rVV10 would leave a gap of 2.65 eV, but what it does to this partly filled shell there needn't hold in HSE06.", "The remaining notes are on the crystal's structure and ground state.", "The magnetic order is undecided, since the states that were compared may fill their orbitals differently."]}, "run_times": {"this_property": ["HSE06 single point with band energies, 2 runs (15 atoms, 16 k-points, bands at 3 k-points, spin-polarised): 7.4 to 11 min each on 16 vCPUs (Intel Xeon).", "PBEsol+U single point, with its SCF unconverged, 2 runs (15 atoms, 9 k-points, spin-polarised): 6.0 to 16 min each on 4 vCPUs (Intel Xeon).", "PBEsol+U single point (15 atoms, 9 k-points, spin-polarised): 8.6 min on 4 vCPUs (Intel Xeon).", "PBEsol+U single point (15 atoms, 9 k-points, spin-polarised): 10 s on 16 vCPUs (Intel Xeon).", "PBEsol+U search for the lowest filling of the orbitals (15 atoms, 9 k-points, spin-polarised, light settings): 49 s on 4 vCPUs (Intel Xeon).", "Together these used 7.2 vCPU-hours."]}}